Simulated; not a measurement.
{"formula": "MgPd8Cu2", "space_group": "C2/m", "property": "Bader charges", "method": {"name": "r²SCAN, with Bader's analysis of the density", "program": "our DFT code", "known_error": "In our tests on over 100 crystals, our DFT code's and VASP's mean charges of an element differed by 0.01 e in the median, and by about 0.3 e at most, in perchlorates, where our DFT code's match a calculation with all the electrons."}, "notes": ["Sites are numbered by element in the order of the structure's list, and are given only where an element's atoms differ by 0.05 e or more.", "A Bader charge is not an oxidation state: in a salt it's usually smaller, and in an alloy it also counts how the atoms share the space.", "Our own script averages the atoms' charges, and gives any maximum of the density on a bond between two like atoms of a non-metal or metalloid to those atoms.", "Electrons between the atoms, as in an electride, count as an atom's unless the density has a maximum there."], "structure": {"cell": {"a": 13.797, "b": 3.882, "c": 6.203, "beta": 107.07}, "sites": [["Mg", "2a", 0, 0, 0], ["Pd", "4i", 0.0965, 0, 0.4602], ["Pd", "4i", 0.1825, 0, 0.9156], ["Pd", "4i", 0.3585, 0, 0.8031], ["Pd", "4i", 0.4525, 0, 0.2708], ["Cu", "4i", 0.2725, 0, 0.3627]], "relaxed_in": "r²SCAN", "starting_structure": "a calculated one from the Alexandria database"}, "values": {"mean_charges_e": {"Mg": 1.62, "Pd": -0.27, "Cu": 0.27}, "charges_of_unlike_sites_e": {"Pd1": -0.22, "Pd2": -0.22, "Pd3": -0.34, "Pd4": -0.3}, "mean_basin_volumes_Å3": {"Mg": 5.3, "Pd": 16.4, "Cu": 11.3}}, "ground_state": {"method": "r²SCAN", "program": "our DFT code", "energy_above_hull_meV_per_atom": 18, "magnetic_order": "none"}, "run_times": {"this_property": ["Our DFT code, r²SCAN single point with Bader charges (11 atoms, 600 k-points): 25 s on 16 vCPUs (AMD EPYC)."]}}